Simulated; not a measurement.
{"material": "IrSn₂ on 3C-SiC(001)", "family": "contacts to silicon carbide", "design": {"semiconductor": "3C-SiC", "face": "(001)", "contact": "IrSn2"}, "name": "IrSn₂ on 3C-SiC(001)", "semiconductor": "3C-SiC", "semiconductor_face": "(001)", "contact": "IrSn2", "contact_structure": "relaxed from COD 9009019", "contact_space_group": "Fm-3m", "spin": "none, so any magnetic order is left out", "terminating_element": null, "segregated_element": null, "method": "Periodic cells of alternating semiconductor and contact, each with two interfaces and its own orientation of the contact, which takes the strain. The learned potential PET-MAD chose each cell's endings and arrangement. Our DFT code then relaxed all but the semiconductor's middle in r²SCAN (PAW, 480 eV). A barrier joins r²SCAN's Fermi level to the bulk's HSE06 band edges through the electrostatic potential in that middle, with spin–orbit coupling in the valence edge. It and the interface energy are means of the cell's two interfaces. The interface energy is against the bulk semiconductor and the strained contact, whose strain energy is the learned potential's, at the chemical potentials given, which are in the middle of any range that is left free, and against the pure element for any added atoms. That with no reservoir has each cell at the potentials that favour it least, of those that the two crystals allow. A relaxation has settled once its forces are under 0.12 eV/Å and the next step promises under 0.03 eV, or once they are under 0.35 eV/Å and two steps have gained under 0.03 eV.", "check_against_measurements": {"summary": "This method failed its comparison with measurements on such contacts. Against 8 published barriers of cleanly laid or reacted contacts on bare 6H-SiC, it was 0.39 eV off (root mean square), and 0.18 eV too high on average. Seven more, on oxygen-covered 3C-SiC, were 0.71 eV too low. Over all 15, the difference between two contacts was 0.51 eV off, which is worse than the 0.41 eV of predicting none, and had the right sign in only 12 of 23 pairs that differ by 0.2 eV or more. Most compounds, and interface energies, are unchecked. The calculated gaps are 0.11 to 0.14 eV under the measured ones in Hara's thesis (Kyoto University). So these values are this method's, and aren't known to be a real contact's.", "properties": {}}, "notes": ["every interface is clean and at 0 K; the search lets the outer 3 to 4 Å of each crystal mix, which for a reactive metal can take up most or all of the contact, as that may be only 11 Å thick", "the search is short and can miss the lowest arrangement, and the barriers have no image lowering or band bending", "the k-mesh is shifted to leave out the zone's centre, so states at a band's very edge aren't sampled; a negative barrier means that the Fermi level lies in the band, and its size is rough", "VASP supplied the band edges' small steps from the k-mesh to the true extrema, and the spin–orbit shift"], "electron_barrier_eV": 0.67, "hole_barrier_eV": 1.55, "hse06_band_gap_eV": 2.22, "interface_energy_J_per_m2": 1.56, "interface_energy_with_no_reservoir_J_per_m2": 2.15, "values_are": "means over the cells", "cells_without_a_result": 0, "barrier_standard_error_eV": 0.37, "barrier_standard_error_is": "from these cells' scatter", "chemical_potentials_against_the_elements_eV": {"Si": -0.36, "C": -0.36, "Ir": -0.57, "Sn": -0.29}, "cells": [{"contact_face": "(100)", "contact_strains_percent": [-3.3, -3.3], "area_angstrom2": 37.9, "formula": "C40Ir12Si44Sn16", "electron_barrier_eV": 1.05, "hole_barrier_eV": 1.17, "interface_energy_J_per_m2": 1.43, "k_mesh": [4, 4, 1], "largest_force_eV_per_angstrom": 0.053, "relaxation_settled": true, "thickest_mixed_layer_angstrom": 0.0, "contact_atoms": 28, "contact_atoms_over_3.6_angstrom_from_the_semiconductors": 22, "structure_from_the_learned_potential": {"lattice_angstrom": [[6.157, 0.0, 0.0], [0.0, 6.157, 0.0], [-1.541, -1.552, 38.601]], "species": ["Sn", "Sn", "Sn", "Sn", "Ir", "Ir", "Ir", "Si", "Si", "Si", "Si", "C", "C", "C", "C", "Si", "Si", "Si", "Si", "C", "C", "C", "C", "Si", "Si", "Si", "Si", "C", "C", "C", "C", "Si", "Si", "Si", "Si", "C", "C", "C", "C", "Si", "Si", "Si", "Si", "C", "C", "C", "C", "Si", "Si", "Si", "Si", "C", "C", "C", "C", "Si", "Si", "Si", "Si", "C", "C", "C", "C", "Si", "Si", "Si", "Si", "C", "C", "C", "C", "Si", "Si", "Si", "Si", "C", "C", "C", "C", "Si", "Si", "Si", "Si", "C", "C", "C", "C", "Si", "Si", "Si", "Si", "Ir", "Ir", "Ir", "Sn", "Sn", "Sn", "Sn", "Ir", "Ir", "Sn", "Sn", "Sn", "Sn", "Ir", "Ir", "Sn", "Sn", "Sn", "Sn", "Ir", "Ir"], "cartesian_positions_angstrom": [[4.604, 3.039, -13.794], [1.562, 0.052, -13.79], [4.602, 0.053, -13.792], [1.562, 3.04, -13.792], [3.082, 4.622, -12.214], [6.16, 1.547, -12.145], [6.155, 4.625, -12.085], [1.749, 1.544, -10.405], [4.407, 1.543, -10.404], [1.547, 4.622, -10.327], [4.609, 4.623, -10.326], [1.557, 0.01, -9.255], [1.556, 3.077, -9.255], [4.601, 0.01, -9.253], [4.601, 3.078, -9.253], [0.001, 3.068, -8.196], [0.001, 0.018, -8.196], [3.079, 6.156, -8.157], [3.078, 3.088, -8.157], [-0.001, 4.621, -7.101], [6.156, 1.543, -7.084], [3.078, 1.543, -7.07], [3.078, 4.622, -7.064], [4.624, 4.62, -5.994], [1.533, 4.62, -5.994], [4.619, 1.541, -5.99], [1.536, 1.541, -5.991], [1.536, 0.002, -4.898], [1.536, 3.081, -4.898], [4.62, 0.002, -4.898], [4.62, 3.081, -4.898], [3.079, 3.079, -3.81], [3.079, 0.0, -3.81], [6.157, 3.079, -3.81], [6.157, 0.0, -3.81], [3.079, 4.618, -2.721], [3.079, 1.539, -2.721], [6.157, 4.618, -2.721], [6.157, 1.539, -2.721], [4.618, 1.539, -1.633], [4.618, 4.618, -1.633], [1.539, 1.539, -1.633], [1.539, 4.618, -1.633], [4.618, 3.079, -0.544], [4.618, 0.0, -0.544], [1.539, 3.079, -0.544], [1.539, 0.0, -0.544], [0.0, 0.0, 0.544], [0.0, 3.079, 0.544], [3.079, 0.0, 0.544], [3.079, 3.079, 0.544], [0.0, 1.539, 1.633], [0.0, 4.618, 1.633], [3.079, 1.539, 1.633], [3.079, 4.618, 1.633], [1.539, 4.618, 2.721], [1.539, 1.539, 2.721], [4.618, 4.618, 2.721], [4.618, 1.539, 2.721], [1.539, 0.0, 3.81], [1.539, 3.079, 3.81], [4.618, 0.0, 3.81], [4.618, 3.079, 3.81], [3.079, 3.076, 4.9], [3.08, -0.002, 4.903], [6.157, 3.076, 4.9], [6.157, -0.002, 4.903], [6.156, 4.612, 5.989], [0.0, 1.54, 5.989], [3.08, 4.612, 5.989], [3.08, 1.54, 5.989], [1.54, 4.612, 7.081], [1.54, 1.538, 7.081], [4.619, 1.542, 7.086], [4.618, 4.608, 7.086], [4.618, -0.004, 8.155], [1.539, 6.153, 8.16], [1.539, 3.075, 8.173], [4.618, 3.075, 8.191], [3.084, 6.152, 9.248], [6.153, 6.152, 9.249], [3.064, 3.073, 9.287], [0.016, 3.074, 9.288], [3.072, 4.63, 10.345], [3.073, 1.517, 10.345], [0.007, 1.517, 10.346], [0.007, 4.63, 10.346], [4.618, 4.62, 11.417], [4.619, 1.526, 11.417], [1.542, 1.323, 11.494], [1.541, 4.822, 11.498], [4.614, 3.071, 13.174], [1.533, 3.068, 13.234], [4.614, 6.149, 13.303], [3.029, 4.628, 14.88], [0.043, 1.51, 14.88], [3.032, 1.512, 14.882], [0.043, 4.626, 14.882], [1.538, 6.151, 16.597], [4.616, 3.073, 16.462], [3.091, 4.6, 18.193], [3.09, 1.547, 18.194], [6.145, 1.548, 18.192], [6.144, 4.599, 18.195], [4.619, 6.153, 19.844], [1.541, 3.074, 19.849], [6.146, 4.602, 21.498], [6.145, 1.547, 21.499], [3.092, 1.547, 21.498], [3.093, 4.601, 21.5], [1.54, 6.152, 23.097], [4.621, 3.076, 23.231]]}, "structure_relaxed_in_r2scan": {"lattice_angstrom": [[6.157, 0.0, 0.0], [0.0, 6.157, 0.0], [-1.54, -1.548, 38.5]], "species": ["Sn", "Sn", "Sn", "Sn", "Ir", "Ir", "Ir", "Si", "Si", "Si", "Si", "C", "C", "C", "C", "Si", "Si", "Si", "Si", "C", "C", "C", "C", "Si", "Si", "Si", "Si", "C", "C", "C", "C", "Si", "Si", "Si", "Si", "C", "C", "C", "C", "Si", "Si", "Si", "Si", "C", "C", "C", "C", "Si", "Si", "Si", "Si", "C", "C", "C", "C", "Si", "Si", "Si", "Si", "C", "C", "C", "C", "Si", "Si", "Si", "Si", "C", "C", "C", "C", "Si", "Si", "Si", "Si", "C", "C", "C", "C", "Si", "Si", "Si", "Si", "C", "C", "C", "C", "Si", "Si", "Si", "Si", "Ir", "Ir", "Ir", "Sn", "Sn", "Sn", "Sn", "Ir", "Ir", "Sn", "Sn", "Sn", "Sn", "Ir", "Ir", "Sn", "Sn", "Sn", "Sn", "Ir", "Ir"], "cartesian_positions_angstrom": [[4.6, 3.045, -13.774], [1.558, 0.039, -13.772], [4.6, 0.04, -13.774], [1.558, 3.045, -13.772], [3.08, 4.621, -12.199], [6.157, 1.542, -12.184], [6.156, 4.62, -12.133], [1.695, 1.54, -10.406], [4.463, 1.54, -10.406], [1.545, 4.619, -10.33], [4.613, 4.619, -10.328], [1.553, 0.007, -9.266], [1.553, 3.074, -9.266], [4.604, 0.007, -9.265], [4.604, 3.074, -9.265], [0.0, 3.067, -8.195], [0.0, 0.014, -8.195], [3.078, 6.154, -8.162], [3.078, 3.083, -8.162], [-0.0, 4.619, -7.101], [6.157, 1.54, -7.089], [3.078, 1.54, -7.078], [3.078, 4.619, -7.072], [4.622, 4.618, -5.996], [1.534, 4.618, -5.996], [4.62, 1.54, -5.993], [1.537, 1.54, -5.993], [1.537, 0.0, -4.901], [1.537, 3.079, -4.901], [4.62, 0.0, -4.901], [4.62, 3.08, -4.901], [3.079, 3.079, -3.81], [3.079, 0.0, -3.81], [6.157, 3.079, -3.81], [6.157, 0.0, -3.81], [3.079, 4.618, -2.721], [3.079, 1.539, -2.721], [6.157, 4.618, -2.721], [6.157, 1.539, -2.721], [4.618, 1.539, -1.633], [4.618, 4.618, -1.633], [1.539, 1.539, -1.633], [1.539, 4.618, -1.633], [4.618, 3.079, -0.544], [4.618, 0.0, -0.544], [1.539, 3.079, -0.544], [1.539, 0.0, -0.544], [0.0, 0.0, 0.544], [0.0, 3.079, 0.544], [3.079, 0.0, 0.544], [3.079, 3.079, 0.544], [0.0, 1.539, 1.633], [0.0, 4.618, 1.633], [3.079, 1.539, 1.633], [3.079, 4.618, 1.633], [1.539, 4.618, 2.721], [1.539, 1.539, 2.721], [4.618, 4.618, 2.721], [4.618, 1.539, 2.721], [1.539, 0.0, 3.81], [1.539, 3.079, 3.81], [4.618, 0.0, 3.81], [4.618, 3.079, 3.81], [3.078, 3.078, 4.903], [3.079, -0.0, 4.905], [6.157, 3.078, 4.903], [6.157, -0.0, 4.905], [6.157, 4.615, 5.995], [-0.0, 1.541, 5.996], [3.079, 4.615, 5.996], [3.079, 1.541, 5.996], [1.539, 4.614, 7.089], [1.539, 1.54, 7.089], [4.618, 1.543, 7.091], [4.618, 4.612, 7.091], [4.618, -0.002, 8.168], [1.539, 6.156, 8.174], [1.539, 3.077, 8.185], [4.618, 3.078, 8.197], [3.082, 6.156, 9.258], [6.153, 6.156, 9.259], [3.066, 3.077, 9.292], [0.013, 3.077, 9.292], [3.073, 4.63, 10.362], [3.073, 1.524, 10.362], [0.006, 1.524, 10.362], [0.005, 4.63, 10.362], [4.618, 4.62, 11.427], [4.618, 1.532, 11.427], [1.539, 1.382, 11.503], [1.539, 4.771, 11.503], [4.617, 3.076, 13.232], [1.539, 3.076, 13.283], [4.617, 6.155, 13.297], [3.042, 4.633, 14.873], [0.036, 1.518, 14.873], [3.042, 1.518, 14.873], [0.036, 4.633, 14.872], [1.538, 6.153, 16.516], [4.617, 3.075, 16.42], [3.089, 4.61, 18.155], [3.089, 1.539, 18.155], [6.145, 1.539, 18.155], [6.146, 4.61, 18.155], [4.617, 6.152, 19.819], [1.538, 3.074, 19.782], [6.153, 4.602, 21.446], [6.153, 1.545, 21.446], [3.081, 1.545, 21.446], [3.081, 4.602, 21.446], [1.538, 6.152, 23.084], [4.617, 3.073, 23.18]]}}, {"contact_face": "(110)", "contact_strains_percent": [2.6, -3.3], "area_angstrom2": 56.9, "formula": "C54Ir11Si60Sn24", "electron_barrier_eV": 0.3, "hole_barrier_eV": 1.92, "interface_energy_J_per_m2": 1.7, "rough_electron_barriers_at_the_semiconductors_upper_and_lower_faces_from_the_field_in_its_middle_eV": [0.11, 0.49], "k_mesh": [4, 4, 1], "largest_force_eV_per_angstrom": 0.092, "relaxation_settled": true, "thickest_mixed_layer_angstrom": 0.0, "contact_atoms": 35, "contact_atoms_over_3.6_angstrom_from_the_semiconductors": 24, "structure_from_the_learned_potential": {"lattice_angstrom": [[6.157, 0.0, 0.0], [0.0, 9.236, 0.0], [1.574, 3.913, 35.363]], "species": ["Sn", "Sn", "Sn", "Sn", "Ir", "Ir", "Sn", "Sn", "Sn", "Sn", "Ir", "Ir", "Si", "Si", "Si", "Si", "Si", "Si", "C", "C", "C", "C", "C", "C", "Si", "Si", "Si", "Si", "Si", "Si", "C", "C", "C", "C", "C", "C", "Si", "Si", "Si", "Si", "Si", "Si", "C", "C", "C", "C", "C", "C", "Si", "Si", "Si", "Si", "Si", "Si", "C", "C", "C", "C", "C", "C", "Si", "Si", "Si", "Si", "Si", "Si", "C", "C", "C", "C", "C", "C", "Si", "Si", "Si", "Si", "Si", "Si", "C", "C", "C", "C", "C", "C", "Si", "Si", "Si", "Si", "Si", "Si", "C", "C", "C", "C", "C", "C", "Si", "Si", "Si", "Si", "Si", "Si", "C", "C", "C", "C", "C", "C", "Si", "Si", "Si", "Si", "Si", "Si", "C", "C", "C", "C", "C", "C", "Si", "Si", "Si", "Si", "Si", "Si", "Ir", "Sn", "Sn", "Sn", "Sn", "Ir", "Ir", "Sn", "Sn", "Sn", "Sn", "Sn", "Sn", "Sn", "Sn", "Ir", "Ir", "Sn", "Sn", "Sn", "Sn", "Ir", "Ir"], "cartesian_positions_angstrom": [[4.598, 6.127, -14.937], [1.561, 6.124, -14.94], [1.557, 1.495, -14.91], [4.607, 1.494, -14.908], [0.005, 8.405, -14.905], [0.002, 3.794, -14.788], [1.543, 8.448, -12.692], [4.602, 8.438, -12.7], [4.491, 3.928, -12.681], [1.657, 3.924, -12.679], [3.083, 1.484, -12.35], [-0.001, 1.65, -12.226], [4.609, 1.546, -10.441], [1.549, 1.547, -10.442], [4.993, 4.611, -10.248], [1.162, 4.612, -10.247], [4.252, 7.703, -10.24], [1.9, 7.705, -10.238], [4.615, 3.047, -9.27], [4.615, 0.042, -9.273], [1.54, 0.044, -9.272], [1.54, 3.047, -9.27], [4.62, 6.158, -9.253], [1.536, 6.159, -9.253], [6.156, 0.011, -8.195], [3.078, 3.078, -8.191], [6.157, 3.044, -8.163], [3.078, 0.042, -8.162], [3.078, 6.13, -8.161], [6.157, 6.19, -8.158], [-0.001, 4.617, -7.098], [3.078, 7.704, -7.099], [6.156, 7.717, -7.085], [3.078, 4.605, -7.083], [3.078, 1.56, -7.073], [-0.0, 1.525, -7.073], [4.62, 4.615, -5.991], [1.541, 7.703, -5.992], [1.537, 4.615, -5.991], [4.616, 7.704, -5.991], [1.539, 1.542, -5.983], [4.618, 1.541, -5.984], [1.537, 3.081, -4.9], [1.539, 6.159, -4.908], [1.541, 0.001, -4.9], [4.619, 3.08, -4.9], [4.618, 6.159, -4.908], [4.616, 0.002, -4.9], [3.079, 0.0, -3.81], [3.079, 3.079, -3.81], [3.079, 6.157, -3.81], [6.157, 0.0, -3.81], [6.157, 3.079, -3.81], [6.157, 6.157, -3.81], [3.079, 1.539, -2.721], [3.079, 4.618, -2.721], [3.079, 7.696, -2.721], [6.157, 1.539, -2.721], [6.157, 4.618, -2.721], [6.157, 7.696, -2.721], [4.618, 7.696, -1.633], [4.618, 1.539, -1.633], [4.618, 4.618, -1.633], [1.539, 7.696, -1.633], [1.539, 1.539, -1.633], [1.539, 4.618, -1.633], [4.618, 0.0, -0.544], [4.618, 3.079, -0.544], [4.618, 6.157, -0.544], [1.539, 0.0, -0.544], [1.539, 3.079, -0.544], [1.539, 6.157, -0.544], [0.0, 6.157, 0.544], [0.0, 0.0, 0.544], [0.0, 3.079, 0.544], [3.079, 6.157, 0.544], [3.079, 0.0, 0.544], [3.079, 3.079, 0.544], [0.0, 7.696, 1.633], [0.0, 1.539, 1.633], [0.0, 4.618, 1.633], [3.079, 7.696, 1.633], [3.079, 1.539, 1.633], [3.079, 4.618, 1.633], [1.539, 4.618, 2.721], [1.539, 7.696, 2.721], [1.539, 1.539, 2.721], [4.618, 4.618, 2.721], [4.618, 7.696, 2.721], [4.618, 1.539, 2.721], [1.539, 6.157, 3.81], [1.539, 0.0, 3.81], [1.539, 3.079, 3.81], [4.618, 6.157, 3.81], [4.618, 0.0, 3.81], [4.618, 3.079, 3.81], [3.083, 3.077, 4.903], [3.083, 6.139, 4.889], [3.084, 0.012, 4.887], [6.153, 3.079, 4.904], [6.154, 6.139, 4.89], [6.153, 0.011, 4.888], [3.078, 7.693, 5.942], [0.004, 7.692, 5.945], [3.092, 1.549, 6.015], [6.144, 4.605, 6.025], [3.09, 4.604, 6.022], [6.143, 1.549, 6.014], [4.618, 7.694, 6.992], [1.543, 7.689, 7.004], [1.539, 1.527, 7.07], [1.54, 4.617, 7.087], [4.618, 1.549, 7.138], [4.615, 4.609, 7.148], [4.62, 9.206, 8.12], [4.618, 6.191, 8.135], [1.544, 9.215, 8.127], [1.544, 6.169, 8.148], [1.536, 3.06, 8.146], [4.61, 3.08, 8.393], [6.155, 8.891, 9.13], [6.151, 6.519, 9.146], [3.09, 8.898, 9.142], [3.091, 6.524, 9.16], [2.953, 3.038, 9.372], [0.118, 3.042, 9.385], [1.602, 3.131, 11.349], [0.045, 5.384, 11.434], [0.062, 0.827, 11.405], [2.946, 0.731, 11.481], [2.948, 5.497, 11.517], [4.648, 0.76, 13.551], [4.652, 5.444, 13.59], [3.15, 3.105, 13.666], [0.03, 3.103, 13.676], [0.052, 7.72, 13.694], [3.082, 7.721, 13.717], [3.112, 0.795, 15.903], [3.112, 5.412, 15.922], [0.036, 5.417, 15.919], [0.035, 0.788, 15.899], [1.571, 7.719, 15.979], [1.58, 3.106, 15.906], [0.032, 3.1, 18.154], [0.035, 7.721, 18.219], [3.117, 7.722, 18.215], [3.124, 3.1, 18.158], [4.656, 0.789, 18.158], [4.656, 5.411, 18.184]]}, "structure_relaxed_in_r2scan": {"lattice_angstrom": [[6.157, 0.0, 0.0], [0.0, 9.236, 0.0], [1.546, 3.85, 35.361]], "species": ["Sn", "Sn", "Sn", "Sn", "Ir", "Ir", "Sn", "Sn", "Sn", "Sn", "Ir", "Ir", "Si", "Si", "Si", "Si", "Si", "Si", "C", "C", "C", "C", "C", "C", "Si", "Si", "Si", "Si", "Si", "Si", "C", "C", "C", "C", "C", "C", "Si", "Si", "Si", "Si", "Si", "Si", "C", "C", "C", "C", "C", "C", "Si", "Si", "Si", "Si", "Si", "Si", "C", "C", "C", "C", "C", "C", "Si", "Si", "Si", "Si", "Si", "Si", "C", "C", "C", "C", "C", "C", "Si", "Si", "Si", "Si", "Si", "Si", "C", "C", "C", "C", "C", "C", "Si", "Si", "Si", "Si", "Si", "Si", "C", "C", "C", "C", "C", "C", "Si", "Si", "Si", "Si", "Si", "Si", "C", "C", "C", "C", "C", "C", "Si", "Si", "Si", "Si", "Si", "Si", "C", "C", "C", "C", "C", "C", "Si", "Si", "Si", "Si", "Si", "Si", "Ir", "Sn", "Sn", "Sn", "Sn", "Ir", "Ir", "Sn", "Sn", "Sn", "Sn", "Sn", "Sn", "Sn", "Sn", "Ir", "Ir", "Sn", "Sn", "Sn", "Sn", "Ir", "Ir"], "cartesian_positions_angstrom": [[4.599, 6.144, -14.919], [1.554, 6.145, -14.917], [1.566, 1.528, -14.906], [4.587, 1.528, -14.906], [-0.002, 8.433, -14.822], [-0.001, 3.825, -14.74], [1.588, 8.408, -12.693], [4.564, 8.407, -12.694], [4.482, 3.939, -12.673], [1.672, 3.938, -12.673], [3.079, 1.509, -12.3], [0.001, 1.618, -12.306], [4.612, 1.54, -10.459], [1.546, 1.541, -10.459], [4.976, 4.607, -10.234], [1.181, 4.607, -10.234], [4.283, 7.704, -10.237], [1.874, 7.704, -10.236], [4.622, 3.032, -9.27], [4.618, 0.045, -9.272], [1.539, 0.046, -9.272], [1.535, 3.032, -9.271], [4.62, 6.156, -9.242], [1.537, 6.156, -9.242], [6.157, 0.01, -8.196], [3.078, 3.067, -8.199], [6.157, 3.035, -8.166], [3.079, 0.046, -8.167], [3.079, 6.128, -8.159], [6.157, 6.184, -8.155], [0.0, 4.61, -7.095], [3.079, 7.704, -7.099], [6.157, 7.714, -7.08], [3.078, 4.599, -7.083], [3.078, 1.556, -7.064], [-0.0, 1.523, -7.063], [4.621, 4.611, -5.994], [1.542, 7.703, -5.994], [1.536, 4.611, -5.994], [4.615, 7.703, -5.994], [1.539, 1.54, -5.982], [4.618, 1.54, -5.982], [1.537, 3.079, -4.895], [1.54, 6.157, -4.906], [1.542, -0.0, -4.896], [4.62, 3.079, -4.896], [4.617, 6.157, -4.906], [4.615, -0.0, -4.896], [3.079, 0.0, -3.81], [3.079, 3.079, -3.81], [3.079, 6.157, -3.81], [6.157, 0.0, -3.81], [6.157, 3.079, -3.81], [6.157, 6.157, -3.81], [3.079, 1.539, -2.721], [3.079, 4.618, -2.721], [3.079, 7.696, -2.721], [6.157, 1.539, -2.721], [6.157, 4.618, -2.721], [6.157, 7.696, -2.721], [4.618, 7.696, -1.633], [4.618, 1.539, -1.633], [4.618, 4.618, -1.633], [1.539, 7.696, -1.633], [1.539, 1.539, -1.633], [1.539, 4.618, -1.633], [4.618, 0.0, -0.544], [4.618, 3.079, -0.544], [4.618, 6.157, -0.544], [1.539, 0.0, -0.544], [1.539, 3.079, -0.544], [1.539, 6.157, -0.544], [0.0, 6.157, 0.544], [0.0, 0.0, 0.544], [0.0, 3.079, 0.544], [3.079, 6.157, 0.544], [3.079, 0.0, 0.544], [3.079, 3.079, 0.544], [0.0, 7.696, 1.633], [0.0, 1.539, 1.633], [0.0, 4.618, 1.633], [3.079, 7.696, 1.633], [3.079, 1.539, 1.633], [3.079, 4.618, 1.633], [1.539, 4.618, 2.721], [1.539, 7.696, 2.721], [1.539, 1.539, 2.721], [4.618, 4.618, 2.721], [4.618, 7.696, 2.721], [4.618, 1.539, 2.721], [1.539, 6.157, 3.81], [1.539, 0.0, 3.81], [1.539, 3.079, 3.81], [4.618, 6.157, 3.81], [4.618, 0.0, 3.81], [4.618, 3.079, 3.81], [3.083, 3.081, 4.909], [3.084, 6.146, 4.895], [3.084, 0.012, 4.895], [6.153, 3.078, 4.909], [6.152, 6.148, 4.895], [6.152, 0.012, 4.894], [3.075, 7.697, 5.955], [0.002, 7.699, 5.956], [3.093, 1.548, 6.014], [6.141, 4.611, 6.014], [3.094, 4.612, 6.017], [6.141, 1.546, 6.016], [4.617, 7.697, 7.014], [1.539, 7.697, 7.031], [1.539, 1.534, 7.078], [1.538, 4.625, 7.076], [4.617, 1.55, 7.153], [4.619, 4.607, 7.153], [4.616, 9.209, 8.138], [4.614, 6.185, 8.135], [1.538, 9.224, 8.152], [1.539, 6.17, 8.148], [1.538, 3.08, 8.115], [4.616, 3.078, 8.404], [6.144, 8.893, 9.19], [6.144, 6.488, 9.186], [3.089, 8.894, 9.19], [3.088, 6.493, 9.187], [2.928, 3.09, 9.397], [0.149, 3.092, 9.397], [1.538, 3.074, 11.303], [0.104, 5.418, 11.53], [0.101, 0.74, 11.534], [2.988, 0.748, 11.53], [2.98, 5.414, 11.528], [4.618, 0.744, 13.649], [4.618, 5.443, 13.63], [3.1, 3.087, 13.729], [-0.022, 3.088, 13.729], [0.011, 7.708, 13.772], [3.074, 7.708, 13.773], [3.075, 0.776, 15.973], [3.078, 5.391, 15.961], [0.005, 5.39, 15.961], [0.008, 0.777, 15.972], [1.542, 7.692, 15.996], [1.54, 3.091, 15.95], [-0.007, 3.073, 18.209], [-0.007, 7.694, 18.227], [3.092, 7.694, 18.227], [3.092, 3.073, 18.208], [4.621, 0.772, 18.228], [4.621, 5.38, 18.222]]}}], "notes_on_the_results": {"notes": ["the search could add or remove atoms at the chemical potentials given, as if from a reservoir, and the interface energy includes what that gained; had the two crystals been their only source, with pure elements left over, the same cells would give 2.15 J/m², or less if those elements reacted in turn"]}, "run_times": ["structure search with the learned potential PET-MAD, 2 runs (112 to 149 atoms): 494 to 769 s each on 16 vCPUs (AMD EPYC).", "r²SCAN relaxation in our DFT code, 2 runs (112 to 149 atoms): 149 to 206 s each on 16 vCPUs (Intel Xeon).", "r²SCAN single point in our DFT code (112 atoms): 380 s on 16 vCPUs (Intel Xeon).", "r²SCAN single point in our DFT code (149 atoms): 129 s on 16 vCPUs (Intel Xeon)."]}